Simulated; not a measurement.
{"formula": "AgGa4Sn", "space_group": "C2/m", "property": "plasma frequency and Fermi velocity", "method": {"name": "r²SCAN", "program": "The DFT code and BoltzTraP2 26.3.1", "known_error": "In our tests on 28 metals, its plasma frequencies missed the measured ones by 13% in the median and were mostly too high, most of all in the magnets Fe and FeSn, at 1.7 and 2.6 times the measured."}, "notes": ["BoltzTraP2 interpolated the bands from 3416 irreducible k-points. The sums over the Fermi surface are at 300 K, without spin–orbit coupling. The plasma frequency is Drude's, unscreened. All electrons are taken to have one mean free path λ, which isn't calculated. Correlations that make electrons heavier are left out.", "The remaining notes are on the crystal's structure and ground state.", "r²SCAN puts grey tin, the reference for Sn, about 0.1 eV per atom too far below white tin, the metal (against the real difference in Mehl et al., arXiv:2010.07168). So a metal's formation energy can be about 0.1 eV too high for each Sn atom, as our fit to measured intermetallics also finds, with a wide scatter. That changes its energy above the hull only where elemental Sn is a competing phase."], "structure": {"cell": {"a": 6.942, "b": 5.033, "c": 7.128, "beta": 91.67}, "sites": [["Ag", "2a", 0, 0, 0], ["Ga", "4i", 0.123, 0, 0.3486], ["Ga", "4i", 0.3516, 0, 0.8786], ["Sn", "2d", 0, 0.5, 0.5]], "relaxed_in": "r²SCAN", "starting_structure": "a calculated one from the Alexandria database"}, "values": {"plasma_frequency_eV": 6.42, "rms_fermi_velocity_1e5_m_per_s": 9.56, "resistivity_times_mean_free_path_1e-16_ohm_m2": 12.1, "lowest_plasma_frequency_eV": 5.74, "highest_plasma_frequency_eV": 7.12, "resistivity_times_mean_free_path_along_best_axis_1e-16_ohm_m2": 10.7, "resistivity_times_mean_free_path_along_worst_axis_1e-16_ohm_m2": 14.2}, "ground_state": {"method": "r²SCAN", "program": "dft", "energy_above_hull_meV_per_atom": 132, "magnetic_order": "none"}, "notes_on_the_results": {"notes": ["The plasma frequency is 7.12 eV along b, 6.33 at 11° from the normal to the bc plane and 5.74 at 11° from c, with a root mean square of 6.42. On their own k-mesh, these sums have 0.36 states per eV and atom at the Fermi level.", "The resistivity times λ is 10.7 × 10⁻¹⁶ Ω m² along b, 12.0 at 9° from the normal to the bc plane and 14.2 at 9° from c, with a harmonic mean of 12.1."]}, "run_times": {"this_property": ["r²SCAN single point with band energies (6 atoms, 360 k-points, bands at 168 k-points): 22 s on 4 vCPUs (AMD EPYC).", "r²SCAN single point with band energies, 7 runs (6 atoms, 360 k-points): from 11 s (bands at 462 k-points) to 29 s (bands at 1,708 k-points) on 16 vCPUs (AMD EPYC), summing to 1.9 min.", "BoltzTraP2, band interpolation and Boltzmann transport, 3 runs (6 atoms, 6 bands): from 11 s (168 irreducible k-points) to 16 s (1,207 irreducible k-points) on 4 vCPUs (AMD EPYC), summing to 39 s.", "BoltzTraP2, band interpolation and Boltzmann transport (6 atoms, 6 bands, 3,416 irreducible k-points): 33 s on 32 vCPUs (AMD EPYC).", "Together these used 52 vCPU-minutes."]}}